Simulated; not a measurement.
{"formula": "NiSb2F8·6H2O", "space_group": "P2_1/c", "property": "relaxed structure and formation energy", "method": {"name": "r²SCAN+U+rVV10 (U = 2.4 eV on Ni)", "program": "dft", "known_error": "On molecular and organic crystals with hydrogen in our tests, none with a Hubbard U, it put 14 formation energies 0.1 eV per atom below their measured enthalpies, and made volumes 5% too small, on average. Its competing phases and elements may have used any of our builds. Put on one zero, their energies agreed within 0.13 meV per atom in nine of ten, but about one magnetic run in fifty ended in another state."}, "notes": ["A learned potential took the relaxation's first steps, and DFT finished it. No distortion of lower symmetry was looked for, except any that an order of spins or orbitals brings, so the crystal may be unstable against one.", "The values with spin–orbit coupling rest on a further run, with no atom moved and the spins started along c. All the others leave it out.", "The hull is built from a list of measured and predicted phases of these elements, in the same method. Most of those were relaxed by a learned potential and then loosely by DFT, which in a few left the potential's cell as it was.", "The energies of the metals with a U, and of O₂, F₂ and Cl₂, each have a shift that is fitted to measured formation enthalpies.", "In our tests on fluorides of Cr and Co, the method favoured the metal's higher valence by about 0.2 eV per metal atom, which bears on the energy above the hull.", "The formation energy leaves out zero-point energy, which matters with so much hydrogen.", "A label such as O1 counts that element's sites, in the structure's order.", "Our list of phases has no other structure of this formula, so none was compared.", "In our tests on five chlorides and bromides, the gap in r²SCAN with a U was up to 1.5 eV too narrow. We have tested no fluoride, whose gap may be several eV too narrow.", "r²SCAN+U+rVV10 can choose the wrong magnetic order, or give one to a crystal that really has none."], "caution": "Some of these results are doubtful; see the notes after them.", "values": {"formation_energy_eV_per_atom": -1.622, "energy_above_hull_meV_per_atom": 0, "band_gap_eV": 5.06, "gap_is_direct": false, "least_direct_gap_eV": 5.23, "density_g_per_cm3": 3.29, "volume_Å3_per_atom": 9.8, "magnetic_order": "ferromagnetic", "kind_of_order_is_decided_in_this_method": false, "net_moment_μB_per_formula_unit": 2.0, "formation_energy_with_spin_orbit_eV_per_atom": -1.618, "band_gap_with_spin_orbit_eV": 5.05, "dimensions_of_bonding": 0, "is_polar": false, "nearest_neighbours_Å": {"O–H": 0.98, "H–F": 1.64, "Sb–F": 1.94, "Ni–O": 2.05}, "neighbours": {"Ni": "6 O (2 at 2.05, 2 at 2.06 and 2 at 2.08 Å) [NiO₆ octahedron]", "Sb": "6 F (4 at 1.94 to 2.15 and 2 at 2.66 to 2.84 Å) [1 more F at 2.92 Å]", "O1, O2 and O3": "2 H at 0.98 to 0.99 Å (105° apart) and 1 Ni at 2.05 to 2.08 Å", "H1, H2, H3 and H5": "1 O at 0.98 to 0.99 Å, facing 1 F at 1.64 to 1.74 Å (O–H···F 162 to 168°)", "H4": "1 O at 0.98 Å, facing 1 O at 1.73 Å (O–H···O 172°)", "H6": "1 O at 0.98 Å, facing 1 F at 1.80 Å (O–H···F 147°)", "F1": "1 Sb at 1.94 Å", "F2": "2 Sb at 1.98 and 2.66 Å (115° apart)", "F3": "2 H at 1.70 and 1.74 Å (bonded to other atoms) and 2 Sb at 2.10 and 2.84 Å (Sb–F–Sb 105°)", "F4": "1 H at 1.64 Å (bonded to another atom) and 1 Sb at 2.15 Å"}, "shortest_distances_of_other_pairs_Å": {"Sb–Sb": 3.93}, "lowest_mixture_of_other_formulas": [{"formula": "H2O", "space_group": "R-3", "share_of_atoms": 0.414, "formation_energy_eV_per_atom": -1.085, "structure_is_from": "the Materials Project"}, {"formula": "NiF2·2H2O", "space_group": "C2/m", "share_of_atoms": 0.31, "formation_energy_eV_per_atom": -1.5, "structure_is_from": "OQMD"}, {"formula": "SbF3", "space_group": "Ama2", "share_of_atoms": 0.276, "formation_energy_eV_per_atom": -2.488, "structure_is_from": "the Materials Project"}], "energy_above_that_mixture_meV_per_atom": -21}, "structure": {"cell": {"a": 4.841, "b": 17.904, "c": 7.407, "beta": 117.7}, "sites": [["Ni", "2a", 0, 0, 0], ["Sb", "4e", 0.3426, 0.2131, 0.4583], ["O", "4e", 0.051, 0.0692, 0.795], ["O", "4e", 0.1468, 0.5865, 0.3845], ["O", "4e", 0.4505, 0.0218, 0.2276], ["H", "4e", 0.1514, 0.5878, 0.8075], ["H", "4e", 0.1877, 0.113, 0.8364], ["H", "4e", 0.2621, 0.6275, 0.4757], ["H", "4e", 0.2882, 0.5664, 0.3347], ["H", "4e", 0.4327, 0.0548, 0.3286], ["H", "4e", 0.4497, 0.0235, 0.6965], ["F", "4e", 0.2092, 0.7178, 0.8704], ["F", "4e", 0.4159, 0.1809, 0.229], ["F", "4e", 0.435, 0.1843, 0.8594], ["F", "4e", 0.4513, 0.0969, 0.5311]], "relaxed_in": "r²SCAN+U+rVV10 (U = 2.4 eV on Ni)", "before_relaxation": {"source": "a calculated one from the Materials Project", "space_group": "P2_1/c", "cell": {"a": 5.04, "b": 18.271, "c": 7.69, "beta": 118.88}, "sites": [["Ni", "2a", 0, 0, 0], ["Sb", "4e", 0.3754, 0.2155, 0.4762], ["O", "4e", 0.0651, 0.069, 0.8091], ["O", "4e", 0.1455, 0.581, 0.3832], ["O", "4e", 0.4575, 0.0206, 0.2357], ["H", "4e", 0.1269, 0.5895, 0.7956], ["H", "4e", 0.2107, 0.1106, 0.8549], ["H", "4e", 0.2632, 0.6226, 0.468], ["H", "4e", 0.2736, 0.5596, 0.3307], ["H", "4e", 0.4464, 0.0549, 0.3326], ["H", "4e", 0.4589, 0.0252, 0.6886], ["F", "4e", 0.183, 0.7197, 0.8529], ["F", "4e", 0.4239, 0.1857, 0.2431], ["F", "4e", 0.4545, 0.1807, 0.8857], ["F", "4e", 0.4752, 0.0992, 0.5389]]}}, "notes_on_the_results": {"notes": ["The lowest orders that were compared lie within 1 meV per magnetic atom of each other, so in this method the crystal would order only below about 10 K, if at all, unless other pairs of spins couple more strongly.", "Through its 6 O, Ni shares no corner. Through its 6 F, Sb shares edges with 2 Sb.", "The strongest bonds, judged by their lengths, form separate NiO₆H₁₂ and SbF₄ groups, and the shortest contact between those is H–F at 1.64 Å. Between atoms other than H it is O–F at 2.62 Å.", "The formation energy is relative to Ni's fitted energy, rhombohedral Sb, O₂'s fitted energy, H₂ molecules and F₂'s fitted energy.", "The relaxed crystal is itself among the listed phases, one from the Materials Project, and the Materials Project or the COD lists a sample in its space group.", "The magnetic order is undecided, since the lowest states are too close to rank with confidence.", "Occupations of the d shells' natural orbitals, out of 1 for each spin, with U = 2.4 eV on Ni: Ni, majority 1.00 × 5 and minority 1.00 × 3, 0.13, 0.12.", "The band gap runs from the top of the valence bands at Γ in the majority spin to the bottom of the conduction bands at the zone-boundary point k = (0.5, 0, 0) in the other. The least direct gap within one spin lies at a point near k = (0.39, 0.08, −0.64). Here k is in the reciprocal axes of the conventional cell."]}, "run_times": {"relaxation_and_ground_state": ["The learned potential PET-OMat, first guess at the structure, which DFT may not use (58 atoms): 17 s on 4 vCPUs (AMD EPYC).", "r²SCAN+U+rVV10 single point, 14 runs: from 10 s (58 atoms, 20 k-points, spin-polarised, light settings) to 50 s (116 atoms, 10 k-points, spin-polarised, light settings) on 16 vCPUs, summing to 5.2 min.", "r²SCAN+U+rVV10 relaxation, 3 runs (58 atoms, spin-polarised): from 41 s (80 k-points, 2 steps) to 1.9 min (18 k-points, 11 steps) on 16 vCPUs, summing to 4.0 min.", "r²SCAN+U+rVV10 single point with band energies, 4 runs (58 atoms, spin-polarised): from 15 s (12 k-points, bands at 18 k-points) to 2.3 min (80 k-points, bands at 52 k-points) on 16 vCPUs, summing to 3.8 min.", "r²SCAN+U+rVV10+SOC single point with band energies (58 atoms, 12 k-points, bands at 18 k-points): 1.9 min on 16 vCPUs (Intel Xeon).", "Together these used 4.0 vCPU-hours."]}}